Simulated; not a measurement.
{"molecule": "AlH3(NHMe2)", "what": "The cross section and rate for the ionisation of (dimethylamine)trihydridoaluminium by electrons, with its polarisability, in the gas", "formula": "C2H10AlN", "ligands": {"NHMe2": "dimethylamine"}, "about": "Each species is calculated as one molecule in vacuum, in its lowest form found. Molecules are chosen to fill series, and some have never been made.", "series": ["The ions of MH3(NHMe2), in the gas", "The ions of Al(NHMe2)X3, in the gas", "The ions of AlH3L (L neutral), in the gas"], "method": {"structure": "The lowest form found of the neutral, a singlet, from starts that the learned potential OrbMol-v2 proposed. It was relaxed in ωB97X-D3(BJ), in PySCF.", "cross_section": "The binary-encounter-Bethe (BEB) model of Kim and Rudd (Phys. Rev. A 50, 3954), a formula with no fitted constant, on the binding and kinetic energies of Hartree–Fock orbitals from PySCF 2.15.1. Those are in def2-TZVP. The level with the largest share (98%) of the orbital that ωB97X-D3(BJ)'s ion lacks is moved to ωB97M-V's vertical ionisation energy, as is any that lies above that, and the others keep Hartree–Fock's energies, which are often too deep. The rates depend strongly on those levels, so they're rougher than the peak. It's the total over all the ions that a collision gives, but leaves out excitation followed by autoionisation. Orbitals of like energies are listed together. Atoms beyond Ne have that basis uncontracted, and SBKJC core potentials, after Huo and Kim (Chem. Phys. Lett. 319, 576). Ionisation from those cores is left out.", "on_G₀W₀'s_levels": "The same sum, on ωB97X-D3(BJ)'s orbitals in that basis, with their binding energies from PySCF's G₀W₀ (density-fitted, by analytic continuation), and with no level moved. Each estimates a band of the photoelectron spectrum, without spin–orbit coupling, though beyond about 20 eV a real band often breaks up into satellites. Levels that DFT puts deeper than 40 eV only keep DFT's energies, and are marked so. A level's make-up is Löwdin's, in the free atoms' orbitals.", "dipole_and_polarisability": "ωB97M-V without its VV10 term, in PySCF, with all electrons in x2c-TZVPPall and diffuse functions. The polarisability is the electronic part alone, from the dipole in small static fields."}, "checks_against_measurements": ["On 13 measured peak cross sections of main-group molecules (etchants, CO2 and halides of Si, Ga, Ge and Sn), BEB on Hartree–Fock's levels is off by a mean of 1.54 Å² (20.6%), and it misses the limits that were set beforehand (20% in values, 50% in their differences, and 85% of those with the right sign). Its mean signed error is -9.8%, and its largest is 3.71 Å². Its differences between related molecules are 38% off, and 10 of the 11 that are clearly not zero have the right sign. On those 13, BEB on G₀W₀'s levels is off by 22.7%, and misses the limits too. On 7 more (alcohols, oxides of nitrogen and C2H2), which are too few to judge, the two are off by 12.5% and 20.6%, or 16.1% and 19.5% with a rough value for SiMe4.", "The rates, and the cross sections away from the peak, aren't checked.", "On 240 measured photoelectron bands up to 20 eV, of 50 small closed-shell molecules with no metal (matched in order), G₀W₀ is off by a mean of 0.24 eV (1.6%) and at most 1.0 eV, which passes the limit of 3% that was set beforehand. On 58 measured first bands of closed shells, many with heavy atoms, G₀W₀ is off by a mean of 0.15 eV (1.3%) and at most 0.5 eV, which passes the limit of 3% that was set beforehand. Radicals' aren't checked.", "On 16 measured polarisabilities (of hydrides, halides, three metallocenes and OsO4), ωB97M-V is off by a mean of 0.31 Å³ (3.6%), which passes the limit of 6% that was set beforehand, as do its trends. It had no case like this one, so this counts as unchecked."], "vertical_ionisation_energy_eV": {"ωB97M-V": 9.85, "PBE0-D3(BJ)": 9.59, "r²SCAN-D4": 9.47, "B2GP-PLYP-D3(BJ)": 9.79, "CCSD(T)": 9.95}, "Hartree–Fock_orbitals_[binding_eV,kinetic_eV,electrons]": [[10.5, 12.8, 4, "moved to the ionisation energy"], [12.3, 29.9, 2], [14.5, 20.4, 2], [15.2, 32.5, 4], [15.9, 27.7, 2], [17.5, 35.0, 2], [18.6, 28.0, 2], [19.7, 31.2, 2], [24.7, 37.6, 2], [27.0, 37.2, 2], [34.6, 47.1, 2], [307.1, 435.9, 4], [425.3, 601.9, 2]], "BEB_cross_section_Å²": {"10 eV": 0.062, "12 eV": 0.932, "15 eV": 2.34, "20 eV": 5.08, "30 eV": 8.97, "50 eV": 11.8, "70 eV": 12.2, "100 eV": 11.6, "200 eV": 8.95, "500 eV": 5.13, "1000 eV": 3.08}, "its_peak": {"eV": 67, "Å²": 12.2}, "BEB_rate_coefficient_for_Maxwellian_electrons_m³_per_s": {"kT = 2 eV": {"value": 4.3e-16, "with_the_methods'_highest_and_lowest_ionisation_energies": [4.1e-16, 5.5e-16]}, "kT = 3 eV": {"value": 3.2e-15, "with_the_methods'_highest_and_lowest_ionisation_energies": [3.1e-15, 3.8e-15]}, "kT = 5 eV": {"value": 1.9e-14, "with_the_methods'_highest_and_lowest_ionisation_energies": [1.9e-14, 2.1e-14]}, "kT = 10 eV": {"value": 9.2e-14, "with_the_methods'_highest_and_lowest_ionisation_energies": [9.1e-14, 9.8e-14]}}, "on_G₀W₀'s_levels": {"G₀W₀_levels_[binding_eV,kinetic_eV,electrons,make-up]": [[10.1, 13.0, 4, "67% H 1s, 30% Al 3p"], [11.6, 32.9, 2, "41% N 2p, 35% H 1s"], [13.7, 19.2, 2, "46% H 1s, 28% Al 3s"], [14.5, 32.6, 4, "48% C 2p, 35% H 1s"], [15.2, 28.3, 2, "60% C 2p, 37% H 1s"], [16.5, 36.2, 2, "46% C 2p, 31% N 2p"], [17.3, 27.5, 2, "41% C 2p, 28% N 2p"], [18.3, 32.1, 2, "38% N 2p, 32% C 2p"], [22.4, 38.5, 2, "36% H 1s, 28% C 2s"], [24.2, 38.4, 2, "48% C 2s, 30% H 1s"], [30.0, 47.9, 2, "48% N 2s"], [281.1, 435.5, 4, "99% C 1s", "DFT's"], [394.1, 601.4, 2, "100% N 1s", "DFT's"]], "BEB_cross_section_Å²": {"12 eV": 0.779, "15 eV": 2.3, "20 eV": 5.34, "30 eV": 9.51, "50 eV": 12.5, "70 eV": 12.9, "100 eV": 12.3, "200 eV": 9.44, "500 eV": 5.4, "1000 eV": 3.24}, "its_peak": {"eV": 66, "Å²": 12.9}, "BEB_rate_coefficient_for_Maxwellian_electrons_m³_per_s": {"kT = 2 eV": 3.9e-16, "kT = 3 eV": 3.1e-15, "kT = 5 eV": 1.9e-14, "kT = 10 eV": 9.7e-14}, "agreement": "Its first level, at 10.13 eV, is 3% above ωB97M-V's vertical ionisation energy. Its peak is 6% above that on Hartree–Fock's levels, and its rate at kT = 3 eV is 4% below theirs."}, "in_ωB97M-V": {"dipole_moment_D": 5.4, "mean_polarisability_Å³": 10.2}, "atoms_in_ωB97X-D3(BJ)_Å": "Al 0.000 0.000 0.000; H 0.299 -0.339 -1.541; H -0.406 -1.226 0.954; H -0.671 1.424 0.319; C 2.494 1.499 -0.064; N 1.907 0.344 0.641; C 2.730 -0.872 0.504; H 1.860 2.382 0.100; H 3.520 1.705 0.282; H 2.510 1.278 -1.140; H 1.826 0.573 1.629; H 2.267 -1.688 1.074; H 3.761 -0.704 0.859; H 2.753 -1.158 -0.557", "run_times": ["ωB97X-D3(BJ) relaxations of a neutral species, with its vibrations, and its single points in four functionals and with spin–orbit coupling, and its ions at that structure, its Hartree–Fock orbitals and its dipole in small fields, in PySCF (14 atoms): 338 s on 4 vCPUs (AMD EPYC).", "ωB97X-D3(BJ) single points of a neutral and its cation, with the neutral's Hartree–Fock orbitals and G0W0 levels, in PySCF (14 atoms): 52 s on 4 vCPUs (Intel Xeon)."]}